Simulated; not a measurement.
{"formula": "Sb2S3", "space_group": "C2/m", "property": "Mössbauer parameters", "of": {"nucleus": "121Sb"}, "method": {"name": "r²SCAN+rVV10", "program": "dft", "known_error": "In our tests its isomer shifts missed 16 measured ones by 0.5 mm/s on average, and its quadrupole couplings missed 83 measured ones of various elements, three of them Sb's, by 10% in the median."}, "notes": ["The parameters are for atoms at rest. Velocities are for the γ ray of 37.13 keV. The coupling is eQVzz, for the ground level's tabulated quadrupole moment Q of −543 mb (Stone, IAEA, INDC(NDS)-0833, 2021). A site's number counts its element's sites in the structure's order.", "The isomer shift is against InSb, from the density at the nucleus by a straight line that is fitted to the measured shifts of 16 sites. In our tests that line put InSb itself at +0.47 mm/s, and not at zero. How well it ranks similar crystals hasn't been tested.", "Spin–orbit coupling is left out, which can move the gradients at and beside Sb. In our tests it moved some heavy elements' by next to nothing, and Bi's in Bi₂Se₃ by over half.", "The remaining notes are on the crystal's structure and ground state.", "The gap in r²SCAN+rVV10 is typically 20 to 30% too narrow, by our tests."], "caution": "The crystal's structure or ground state is in some doubt; see the notes after the results.", "structure": {"cell": {"a": 14.374, "b": 3.793, "c": 9.482, "beta": 97.82}, "sites": [["Sb", "4i", 0.0068, 0, 0.2928], ["Sb", "4i", 0.2461, 0, 0.6832], ["S", "4i", 0.1509, 0, 0.1715], ["S", "4i", 0.3533, 0, 0.5034], ["S", "4i", 0.4301, 0, 0.1468]], "relaxed_in": "r²SCAN+rVV10", "starting_structure": "a guess, made by putting other elements into another crystal's structure, and relaxing or resizing it with learned potentials"}, "values": {"sites": {"Sb1": {"isomer_shift_mm_per_s": -4.91, "quadrupole_coupling_mm_per_s": 8.74, "Vzz_1e21_V_per_m2": -19.9, "asymmetry": 0.43, "Vzz_axis": "along c"}, "Sb2": {"isomer_shift_mm_per_s": -6.1, "quadrupole_coupling_mm_per_s": 9.88, "Vzz_1e21_V_per_m2": -22.5, "asymmetry": 0.05, "Vzz_axis": "at 14° to its shortest bond (to S)"}}, "mean_isomer_shift_mm_per_s": -5.51}, "ground_state": {"method": "r²SCAN+rVV10", "program": "dft", "energy_above_hull_meV_per_atom": 41, "magnetic_order": "none"}, "notes_on_the_results": {"notes": ["By Löwdin's projections, Sb1's valence shell holds 1.84 s and 2.44 p electrons, of which the p orbital along the axis of Vzz holds 0.95 electrons, and the two across it 0.75 each on average; Sb2's valence shell holds 1.86 s and 2.39 p electrons, of which the p orbital along the axis of Vzz holds 0.89 electrons, and the two across it 0.75 each on average. These counts move charge from anions to cations, so they compare only between sites with like neighbours, and to about 0.03 electron. In our tests an imbalance of under 0.2 electron followed the gradient poorly. In a few test crystals an s electron was worth about −19 mm/s of shift, and a p electron +1.", "The remaining notes are on the crystal's structure and ground state.", "Started from a learned potential's guess instead, DFT relaxes the crystal into another form, with space group C2/m and 24.91 Å³ per atom, which is 13 meV per atom lower.", "The crystal lies 41 meV per atom above another structure of this formula, one from the Materials Project in space group Pnma."]}, "run_times": {"this_property": ["r²SCAN+rVV10 single point with electric field gradients (10 atoms, 144 k-points): 16 s on 4 vCPUs (AMD EPYC).", "r²SCAN+rVV10 single point (10 atoms, 144 k-points): 20 s on 4 vCPUs (AMD EPYC).", "Together these used 2.4 vCPU-minutes."]}}